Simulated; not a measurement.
{"formula": "Ni7PdSi8", "space_group": "P-1", "property": "core-level shift in X-ray photoemission", "of": {"line": "Si 2p", "reference": "silicon, in space group 227"}, "method": {"name": "r²SCAN without spin–orbit coupling, with a core electron lifted to the Fermi level on one atom in a supercell of 32 atoms, and the valence electrons relaxed (ΔSCF). Our own script subtracts the reference crystal's result", "program": "VASP 6.6.1, with our DFT code and pydefect 0.10.1 for a charged supercell's images", "known_error": "In our tests on 43 lines of metals it missed the measured shifts by 0.3 eV on average, and Pd's and Pt's in intermetallics were about 0.6 too high."}, "notes": ["The reference is counted from its valence band's top, so the shift is higher than it would be from its Fermi level, by up to its gap. The reference's hole is corrected for its periodic images, and that is subtracted with it.", "The sites of Si are numbered as the structure lists them, and a value without a site is the mean over its atoms.", "A positive shift is a higher binding energy than the reference's. The initial-state part is from the level's depth in the ground state, and the screening part is positive where the hole is screened less well than in the reference. Satellites, vibrations and surfaces are left out.", "The level's depth is from the crystal's own cell, and the screening part from two runs of the supercell with the same settings, with the hole and without. There the hole's atom is a species of its own, and the others may have softer PAW files.", "The reference was calculated at its measured structure."], "values": {"binding_energy_from_the_fermi_level_eV": 99.39, "binding_energy_shift_eV": 0.6, "initial_state_part_eV": 0.98, "screening_part_eV": -0.38, "binding_energy_from_the_fermi_level_by_site_eV": {"Si1": 99.37, "Si2": 99.39, "Si3": 99.34, "Si4": 99.42, "Si5": 99.36, "Si6": 99.36, "Si7": 99.49, "Si8": 99.36}, "binding_energy_shift_by_site_eV": {"Si1": 0.58, "Si2": 0.6, "Si3": 0.55, "Si4": 0.63, "Si5": 0.57, "Si6": 0.57, "Si7": 0.7, "Si8": 0.56}, "initial_state_part_by_site_eV": {"Si1": 0.95, "Si2": 0.99, "Si3": 0.93, "Si4": 1.04, "Si5": 0.95, "Si6": 0.95, "Si7": 1.09, "Si8": 0.92}, "screening_part_by_site_eV": {"Si1": -0.37, "Si2": -0.39, "Si3": -0.38, "Si4": -0.41, "Si5": -0.38, "Si6": -0.38, "Si7": -0.39, "Si8": -0.36}, "counted_from": "the Fermi level", "reference_counted_from": "the valence band's top"}, "structure": {"cell": {"a": 7.653, "b": 7.67, "c": 8.481, "alpha": 114.39, "beta": 114.27, "gamma": 94.95}, "sites": [["Ni", "2i", 0.029, 0.3393, 0.3773], ["Ni", "2i", 0.1616, 0.9668, 0.6213], ["Ni", "2i", 0.2247, 0.9147, 0.1267], ["Ni", "2i", 0.2777, 0.5907, 0.8701], ["Ni", "2i", 0.3405, 0.5273, 0.3751], ["Ni", "2i", 0.4137, 0.2195, 0.1277], ["Ni", "2i", 0.4686, 0.1564, 0.6196], ["Pd", "2i", 0.0921, 0.2783, 0.8748], ["Si", "2i", 0.064, 0.6349, 0.382], ["Si", "2i", 0.1118, 0.1894, 0.1309], ["Si", "2i", 0.1414, 0.0673, 0.3821], ["Si", "2i", 0.2111, 0.622, 0.1345], ["Si", "2i", 0.3063, 0.8897, 0.8744], ["Si", "2i", 0.3629, 0.4448, 0.6257], ["Si", "2i", 0.4016, 0.3053, 0.8747], ["Si", "2i", 0.4418, 0.8598, 0.6236]], "relaxed_in": "r²SCAN", "starting_structure": "an ordered model of a disordered alloy, made by putting other elements into a structure from the Materials Project or the Crystallography Open Database and relaxing it with the learned potential PET-OMat"}, "ground_state": {"method": "r²SCAN", "program": "our DFT code", "energy_above_hull_meV_per_atom": 21, "magnetic_order": "none"}, "run_times": {"this_property": ["Our DFT code, r²SCAN DFPT permittivity and Born charges with their ground state (2 atoms, 9×9×9 k-mesh, further k-points of its own for the field's response): 3 s on 4 vCPUs (AMD EPYC).", "pydefect, image-charge correction: 2 s on 4 vCPUs (AMD EPYC).", "Its runs, timed or not, include those on its reference."]}}